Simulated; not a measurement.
{"formula": "Sc4IrBi", "space_group": "P2_1/m", "property": "electric field gradients and quadrupole couplings", "method": {"name": "r²SCAN", "program": "dft", "known_error": "These runs use the DFT code's usual PAW data, as the ground state did."}, "notes": ["Spin–orbit coupling is left out, which can move the gradients at and beside Ir and Bi. In our tests it moved some heavy elements' by next to nothing, and Bi's in Bi₂Se₃ by over half.", "The gradients are those of the magnetic state, whose order, uneven filling of the orbitals or slight distortion can give a site a gradient or an asymmetry that the structure's symmetry forbids. Where it makes a site's atoms differ, the largest is given. An NQR line leaves out the hyperfine field of that order, which would split it."], "caution": "Some of these results are doubtful; see the notes after them.", "values": {"sites": {"Sc1": {"Vzz_1e21_V_per_m2": -3.81, "asymmetry": 0.08, "isotope": "45Sc", "quadrupole_coupling_size_MHz": 20.2, "highest_NQR_line_MHz": 4.34}, "Sc2": {"Vzz_1e21_V_per_m2": -2.45, "asymmetry": 0.6, "isotope": "45Sc", "quadrupole_coupling_size_MHz": 13.0, "highest_NQR_line_MHz": 2.69}, "Sc3": {"Vzz_1e21_V_per_m2": 2.26, "asymmetry": 0.62, "isotope": "45Sc", "quadrupole_coupling_size_MHz": 12.0, "highest_NQR_line_MHz": 2.47}, "Ir": {"Vzz_1e21_V_per_m2": -10.4, "asymmetry": 0.01, "isotope": "191Ir", "quadrupole_coupling_size_MHz": 204, "highest_NQR_line_MHz": 102}, "Bi": {"Vzz_1e21_V_per_m2": 35.6, "asymmetry": 0.04, "Vzz_axis": "at 84° to its shortest bond (to Sc)", "isotope": "209Bi", "quadrupole_coupling_size_MHz": 363, "highest_NQR_line_MHz": 60.6}}}, "structure": {"cell": {"a": 5.449, "b": 6.091, "c": 8.132, "beta": 99.04}, "sites": [["Sc", "2e", 0.139, 0.25, 0.0504], ["Sc", "2e", 0.803, 0.25, 0.6695], ["Sc", "4f", 0.3292, 0.5067, 0.7551], ["Ir", "2e", 0.6413, 0.25, 0.9638], ["Bi", "2e", 0.2296, 0.25, 0.4251]], "relaxed_in": "r²SCAN", "starting_structure": "a calculated one from the Alexandria database"}, "ground_state": {"method": "r²SCAN", "program": "dft", "energy_above_hull_meV_per_atom": 83, "magnetic_order": "ferromagnetic", "kind_of_order_is_decided_in_this_method": false}, "notes_on_the_results": {"notes": ["The gradients are for atoms at rest. Vzz is the tensor's principal value of largest size. A coupling is the size of eQVzz/h, for the isotope's tabulated quadrupole moment Q (Stone, IAEA, INDC(NDS)-0833, 2021, and for Bi arXiv:2503.19488). A site's number counts its element's sites in the structure's order.", "By Löwdin's projections in the DFT code, Bi's p orbital along the axis of Vzz holds 1.32 electrons, and the two across it 1.39 each on average. These counts move charge from anions to cations, so they compare only between sites with like neighbours, and to about 0.03 electron. In our tests an imbalance of under 0.2 electron followed the gradient poorly.", "The gradient at Ir is less sure than the known error says.", "At Sc1, Sc2, Sc3 and Ir, a coarser mesh of k-points may change the gradient by up to a quarter, or by 0.04 × 10²¹ V/m² where it is small.", "The remaining notes are on the crystal's structure and ground state.", "The magnetic order is undecided, since the lowest states are too close to rank with confidence. DFT often gives a metal weak moments that the real one lacks, so this one's may not be real."]}, "run_times": {"this_property": ["r²SCAN single point with electric field gradients (12 atoms, 756 k-points, spin-polarised): 2.8 min on 16 vCPUs (Intel Xeon).", "r²SCAN single point with electric field gradients on a coarser k-mesh as a check (12 atoms, 324 k-points, spin-polarised): 2.4 min on 16 vCPUs (Intel Xeon).", "r²SCAN single point (12 atoms, 336 k-points, spin-polarised): 86 s on 16 vCPUs (AMD EPYC).", "Together these used 1.8 vCPU-hours."]}}